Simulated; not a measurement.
{"formula": "HfTi2Mn9", "space_group": "C2/m", "property": "altermagnetism and spin splitting", "method": {"name": "r²SCAN", "program": "dft", "known_error": "Its classing of a given order agreed with a second analysis for all 137 antiferromagnets in our tests, so it is as sure as the calculated order and structure."}, "notes": ["The values leave out spin–orbit coupling.", "The remaining notes are on the crystal's structure and ground state.", "r²SCAN can give a metal moments that are too large, or that the real one lacks, and can choose the wrong order.", "r²SCAN's large moments on Mn made several metals' volumes over 5% too large in our tests."], "structure": {"cell": {"a": 8.649, "b": 5.058, "c": 8.54, "beta": 110.79}, "sites": [["Hf", "2a", 0, 0, 0], ["Ti", "4i", 0.1277, 0, 0.4229], ["Mn", "2d", 0, 0.5, 0.5], ["Mn", "4i", 0.3341, 0, 0.0104], ["Mn", "4i", 0.4084, 0, 0.7348], ["Mn", "8j", 0.1737, 0.2469, 0.7426]], "relaxed_in": "r²SCAN", "starting_structure": "a calculated one from the Alexandria database"}, "values": {"is_altermagnet": false, "largest_spin_moment_within_a_sphere_μB": 3.17}, "ground_state": {"method": "r²SCAN", "program": "dft", "energy_above_hull_meV_per_atom": 83, "magnetic_order": "antiferromagnetic"}, "notes_on_the_results": {"notes": ["In the calculated order, spins are opposed in all of the Mn1–Mn3 pairs at 2.40 Å and in all of the Mn3–Mn4 pairs at 2.40 Å. An element's sites are numbered as they come in the structure. The real crystal's pattern can be another.", "It isn't an altermagnet, since a translation takes one spin's atoms to the other's, which makes the two spins' bands the same at every k-point. None of the orders that were searched is one.", "The remaining notes are on the crystal's structure and ground state.", "The crystal's relaxation began in space group R-3m with 12 atoms in the primitive cell, and didn't keep that symmetry."]}}